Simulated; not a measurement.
{"formula": "CaTaNb2O8", "space_group": "Cmmm", "property": "optical response and colour of a metal", "method": {"name": "r²SCAN", "program": "dft", "known_error": "In our tests on 21 metals, its reflectance near 633 nm missed the measured one by 4 percentage points in the median, but by 19 to 28 in copper, TiN and AuAl₂, and in an earlier test by 38 in VN."}, "notes": ["The spectrum is that of independent particles, without local fields or spin–orbit coupling. The free electrons' damping isn't calculated, but taken as 0.1 eV. The transitions between bands are smeared by 0.1 eV, and their lifetimes, which would smooth peaks and dips, are left out.", "A reflectance is a flat surface's at normal incidence, and the colour is that of its mirror reflection in daylight. They and ε are means over polarisations. The film is free-standing and has that mean ε, and the sunlight is AM1.5G. The sphere is far smaller than the wavelength, and a value for a range is a mean over photon energy. The dip is the lowest clear local minimum from 390 to 750 nm, and its place is only rough.", "These are the figures of the magnetic order that is given, and can change much with that order. The plasma energy and colour can be far off if the moments are false.", "The remaining notes are on the crystal's structure and ground state.", "Without a U, r²SCAN can turn an insulating oxide or halide with moments into a metal.", "r²SCAN can give a metal moments that are too large, or that the real one lacks, and can choose the wrong order."], "caution": "Some of these results are doubtful; see the notes after them.", "structure": {"cell": {"a": 6.715, "b": 6.934, "c": 6.393}, "sites": [["Ca", "2a", 0, 0, 0], ["Ta", "2d", 0, 0, 0.5], ["Nb", "4l", 0, 0.5, 0.2523], ["O", "4i", 0, 0.3267, 0], ["O", "4j", 0, 0.2904, 0.5], ["O", "8o", 0.2082, 0, 0.2829]], "relaxed_in": "r²SCAN", "starting_structure": "a calculated one from the Alexandria database"}, "values": {"unscreened_plasma_energy_of_free_electrons_eV": null, "polarisation_of_plasmon_and_onset": "none, as they are those of the mean ε", "lowest_plasmon_eV": null, "interband_onset_eV": 0.47, "reflectance_percent": {"450 nm": 17, "550 nm": 15, "633 nm": 12, "650 nm": 12}, "permittivity_at_633_nm": {"ε1": 4.5, "ε2": 0.18}, "dip_in_reflectance": {"wavelength_nm": 650, "reflectance_percent": 12}, "interband_ε2": {"0.5 eV": 1.7, "0.75 eV": 8.7, "1 eV": 5.6, "1.25 eV": 1.9, "1.5 eV": 0.93, "2 eV": 0.13, "3 eV": 0.03, "5 eV": 6.3}, "colour_CIELAB": {"L*": 45, "a*": -2, "b*": -6, "C*": 6}, "sunlight_absorbed_by_an_opaque_piece_percent": 80, "daylight_through_a_10_nm_film_percent": 93, "width_of_hyperbolic_range_eV": 0.0, "absorption_of_a_small_sphere_in_water_um2_per_um3": {"400 to 700 nm": 0.69, "700 to 1350 nm": 5.8}, "mean_interband_ε2_from_800_to_2500_nm": 4.4}, "ground_state": {"method": "r²SCAN", "program": "dft", "energy_above_hull_meV_per_atom": 83, "magnetic_order": "ferromagnetic", "kind_of_order_is_decided_in_this_method": false}, "notes_on_the_results": {"notes": ["In this method it is a semimetal, whose few free carriers depend on how the Fermi level is smeared. Their plasma energy comes out about 0.2 eV (0.2 along a, 0.1 along b and 0.2 along c), which is too rough to count as a value, and the plasmon gets none either.", "Up to 8 eV, the mean ε₂ of the transitions between bands has local peaks of 8.7 at 0.8 eV and 6.4 at 5.0 eV. It first reaches 1 at 0.47 eV.", "At 633 nm, by axis, ε is 6.3 + 0.09i along a, 5.1 + 0.11i along b and 2.1 + 0.33i along c. Depending on the polarisation, it reflects 18% along a, 15% along b and 4% along c, a contrast of 15 points by the unrounded values.", "Between 0.5 and 5 eV, a small sphere of it in water absorbs with its most prominent peak at 1.36 eV, where its cross-section for each volume is 9.3 μm² per μm³ and ε is −1.2 + 3.9i for the polarisation that absorbs most. By 5 eV that cross-section has risen further, to 29. The sphere's plasmon needs ε₁ near −3.5 and a small ε₂.", "From 6.15 eV to 7.19 eV, ε₁ is negative for one polarisation and positive for another, and that is the widest of several such stretches. But to count as hyperbolic it has to be larger in size than ε₂ in both, and no such range is 0.05 eV wide. Within that stretch it comes nearest at 6.68 eV, where ε is −2.0 + 3.5i along a, 2.7 + 3.9i along b and 2.9 + 3.8i along c.", "The remaining notes are on the crystal's structure and ground state.", "The magnetic order is undecided, since the lowest states are too close to rank with confidence."]}, "run_times": {"this_property": ["r²SCAN single point with independent-particle optics (12 atoms, 600 k-points, 150-point k-mesh for the optics, 117 bands, k·p interpolation between the k-points, spin-polarised): 30 s on 16 vCPUs (AMD EPYC)."]}}